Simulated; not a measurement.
{"formula": "Dy2Au2Sn", "space_group": "P4_2/mnm", "property": "plasma frequency and Fermi velocity", "method": {"name": "r²SCAN", "program": "Our DFT code and BoltzTraP2 26.3.1", "known_error": "In our tests on 28 metals, its plasma frequencies missed the measured ones by 13% in the median and were mostly too high, most of all in the magnets Fe and FeSn, at 1.7 and 2.6 times the measured."}, "notes": ["BoltzTraP2 interpolated the bands from 5355 irreducible k-points. The sums over the Fermi surface are at 300 K, without spin–orbit coupling. The plasma frequency is Drude's, unscreened. All electrons are taken to have one mean free path λ, which isn't calculated. Correlations that make electrons heavier are left out.", "The remaining notes are on the crystal's structure and ground state.", "Dy is calculated as trivalent, with its 4f electrons held in the core, so their moment and levels are left out. Its PAW file is pslibrary's, regenerated with an added f projector that was set by agreement with VASP.", "The ground state's values with spin–orbit coupling are our DFT code's without it, plus the changes that VASP finds in r²SCAN, since our DFT code can't add it with our PAW files that hold 4f electrons in the core."], "caution": "The crystal's structure or ground state is in some doubt; see the notes after the results.", "structure": {"cell": {"a": 7.846, "c": 7.503}, "sites": [["Dy", "4f", 0.1608, 0.1608, 0], ["Dy", "4g", 0.3196, 0.6804, 0], ["Au", "8j", 0.3725, 0.3725, 0.2289], ["Sn", "4d", 0, 0.5, 0.25]], "relaxed_in": "r²SCAN", "starting_structure": "a calculated one from the Materials Project"}, "values": {"plasma_frequency_eV": 3.41, "rms_fermi_velocity_1e5_m_per_s": 5.37, "resistivity_times_mean_free_path_1e-16_ohm_m2": 25.0, "lowest_plasma_frequency_eV": 2.84, "highest_plasma_frequency_eV": 4.33, "resistivity_times_mean_free_path_along_best_axis_1e-16_ohm_m2": 14.9, "resistivity_times_mean_free_path_along_worst_axis_1e-16_ohm_m2": 37.8}, "ground_state": {"method": "r²SCAN", "program": "our DFT code", "energy_above_hull_meV_per_atom": 40, "magnetic_order_without_4f_moments": "none"}, "notes_on_the_results": {"notes": ["The plasma frequency is 2.84 eV in the ab plane and 4.33 along c, with a root mean square of 3.41. On their own k-mesh, these sums have 0.36 states per eV and atom at the Fermi level.", "The resistivity times λ is 37.8 × 10⁻¹⁶ Ω m² in the ab plane and 14.9 along c, with a harmonic mean of 25.0.", "The remaining notes are on the crystal's structure and ground state.", "Learned potentials relaxed some other structures of this formula and put them higher, and DFT didn't calculate them, so one may still be lower."]}, "run_times": {"this_property": ["Our DFT code, r²SCAN single point with band energies, 21 runs (20 atoms, 96 k-points): from 16 s (bands at 24 k-points) to 2.3 min (bands at 792 k-points) on 16 vCPUs (AMD EPYC), summing to 28 min.", "BoltzTraP2, band interpolation and Boltzmann transport, 6 runs (20 atoms, 9 bands): from 2 s (24 irreducible k-points) to 32 s (2,028 irreducible k-points) on 4 vCPUs (AMD EPYC), summing to 57 s.", "BoltzTraP2, band interpolation and Boltzmann transport (20 atoms, 9 bands, 5,355 irreducible k-points): 2.6 min on 32 vCPUs (AMD EPYC).", "Together these used 8.8 vCPU-hours."]}}